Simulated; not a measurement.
{"material": "amorphous Si₂Sm₂O₇ on GaN", "family": "amorphous insulators on GaN and silicon carbide", "design": {"channel": "GaN", "host": "Si", "guest": "Sm", "share": 0.5, "nitrogen": 0}, "what": "one cell of amorphous Si₂Sm₂O₇", "formula": "Sm20O70Si20", "method": "Quenched from the melt with the learned potential PET-MAD, which also gave the vibrations, and relaxed with its cell in r²SCAN (our DFT code). The gap with vibrations is from one snapshot, so its difference from the gap at rest is noisy. A gap is at Γ. It passes over one filled level for every 20 anions, and up to as many empty ones that are spread over fewer than ten atoms. The optical permittivity is from r²SCAN in VASP.", "check_against_measurements": {"summary": "Barriers for holes were compared with 18 photoemission values from three groups, mostly of simple oxides on GaN. A change of insulator within one group's values was 0.63 eV off, against 1.03 eV for predicting no change, but among the metal oxides alone it was hardly better than predicting no change. Barriers for electrons failed the same check (1.6 eV off, no better than no change), and oxynitrides, the interface's own dipole and the other properties are unchecked.", "properties": {"barrier for holes": {"bar": "missed, with an error in a change of 0.63 eV, where 0.5 was allowed and predicting no change gives 1.03", "least_change_taken_as_resolved": "0.65 eV"}}, "failed": {"barrier for electrons": "an error in a change of 1.63 eV, against a bar of 0.50 and 1.60 for predicting no change"}}, "known_limit": "Against 12 measured cases on GaN and SiC, ten of this method's conduction edges were within about 0.8 eV, as often high as low. MgO's was about 3 eV too low, and that of an oxide of Al and Ti 1.5 eV too high. So a change in the barrier for electrons between insulators was no better than predicting none. Where our DFT code holds a lanthanide's 4f shell in the core, it uses pslibrary's PAW files with an added f projector. That projector was set by agreement with VASP, so a repeat in VASP isn't wholly independent.", "caveats": ["The learned potential treated Sm as Y. DFT has Sm with its 4f shell in the core, so the edges leave out any 4f levels.", "By our own rule, a cell is partly crystallised if its cations' strongest Bragg peak is over half a perfect crystal's. Glassy ones have 0.15 to 0.4 of it, and some lie between.", "The hybrid's gaps of these glasses can miss those of real films by about 2 eV either way. Silica's is 9.9 eV against a measured 8.9 (Afanas'ev and Stesmans, 2000), and MgO's barriers on GaN are 2.3 eV for holes and 0.1 for electrons, against a measured 1.2 and 2.8 (Supardan and colleagues, 2019)."], "quench_ps": 13.8, "partly_crystallised": false, "density_g_cm3": 4.638, "optical_permittivity_zz": 2.92, "gap_ev": {"r2scan": 4.644, "hse06": 5.641, "dielectric_dependent_pbe0": 7.226, "dielectric_dependent_pbe0_with_vibrations": 6.903}, "cations": {"Si": {"anions_around": 4.0, "median_bond_angstrom": 1.627}, "Sm": {"anions_around": 6.25, "median_bond_angstrom": 2.364}}, "largest_force_left_ev_angstrom": 0.031, "structure_from_learned_potential": {"lattice_angstrom": [[11.792, 0.0, 0.0], [0.0, 11.792, 0.0], [0.0, 0.0, 11.792]], "sites_fractional": [["Sm", 0.4021, 0.0976, 0.503], ["O", 0.5553, 0.8077, 0.7763], ["O", 0.473, 0.53, 0.8188], ["Sm", 0.6009, 0.4298, 0.9315], ["Si", 0.0147, 0.901, 0.6491], ["Sm", 0.8435, 0.7245, 0.614], ["O", 0.9128, 0.5464, 0.2548], ["Si", 0.2019, 0.6188, 0.4739], ["Si", 0.2132, 0.9595, 0.0131], ["O", 0.9408, 0.8793, 0.5349], ["Si", 0.6901, 0.8379, 0.7891], ["O", 0.4009, 0.4938, 0.2226], ["O", 0.3416, 0.3739, 0.3939], ["Si", 0.8186, 0.4733, 0.7759], ["Si", 0.399, 0.4933, 0.3631], ["Si", 0.0183, 0.132, 0.9988], ["O", 0.8627, 0.347, 0.7813], ["O", 0.3253, 0.7405, 0.2211], ["Si", 0.3817, 0.5579, 0.918], ["O", 0.1144, 0.5443, 0.4026], ["O", 0.1815, 0.7608, 0.4767], ["O", 0.7463, 0.8902, 0.6762], ["O", 0.8305, 0.525, 0.9091], ["Sm", 0.1465, 0.1092, 0.2542], ["O", 0.1465, 0.9383, 0.6101], ["O", 0.8897, 0.1147, 0.9514], ["Si", 0.1551, 0.3111, 0.6652], ["O", 0.2544, 0.1678, 0.4077], ["O", 0.4716, 0.9039, 0.1512], ["O", 0.739, 0.7063, 0.7856], ["O", 0.531, 0.0578, 0.9256], ["O", 0.6713, 0.9161, 0.3188], ["O", 0.6873, 0.1281, 0.7748], ["O", 0.7165, 0.5921, 0.3427], ["Sm", 0.8974, 0.1752, 0.76], ["Sm", 0.4545, 0.0862, 0.109], ["O", 0.0044, 0.4572, 0.0458], ["O", 0.2585, 0.5358, 0.8655], ["O", 0.6802, 0.4765, 0.7645], ["O", 0.6141, 0.5867, 0.0203], ["Si", 0.2469, 0.8513, 0.5641], ["O", 0.7019, 0.115, 0.4077], ["O", 0.3341, 0.9196, 0.4859], ["O", 0.2664, 0.051, 0.1013], ["Sm", 0.5812, 0.6249, 0.71], ["Sm", 0.6886, 0.0488, 0.5991], ["O", 0.1782, 0.5861, 0.6039], ["O", 0.3923, 0.6797, 0.9741], ["Sm", 0.157, 0.0686, 0.7869], ["O", 0.8464, 0.7707, 0.3003], ["Si", 0.6306, 0.0506, 0.3096], ["O", 0.8479, 0.1329, 0.5927], ["O", 0.2239, 0.4215, 0.0958], ["Si", 0.2241, 0.3027, 0.4075], ["O", 0.92, 0.6745, 0.0398], ["O", 0.2728, 0.3053, 0.744], ["Sm", 0.998, 0.4734, 0.543], ["O", 0.8211, 0.9376, 0.1509], ["O", 0.2798, 0.9563, 0.8923], ["O", 0.0294, 0.1677, 0.1268], ["O", 0.4369, 0.2531, 0.5915], ["O", 0.677, 0.7676, 0.147], ["O", 0.9884, 0.9964, 0.7425], ["Si", 0.9525, 0.5622, 0.9741], ["O", 0.3996, 0.2706, 0.1388], ["O", 0.1939, 0.8336, 0.0619], ["O", 0.0839, 0.411, 0.7209], ["O", 0.9054, 0.639, 0.4622], ["O", 0.0437, 0.5767, 0.8738], ["Si", 0.3872, 0.2305, 0.7138], ["Sm", 0.0815, 0.4961, 0.2216], ["Sm", 0.7399, 0.0394, 0.025], ["Sm", 0.0214, 0.8564, 0.3607], ["O", 0.4843, 0.2476, 0.8119], ["O", 0.6457, 0.2447, 0.9624], ["Si", 0.2014, 0.7925, 0.195], ["Sm", 0.8893, 0.1746, 0.4253], ["O", 0.1002, 0.7105, 0.2346], ["Si", 0.5893, 0.1693, 0.8631], ["O", 0.514, 0.0056, 0.6226], ["Si", 0.3567, 0.3982, 0.123], ["O", 0.1846, 0.9099, 0.2726], ["O", 0.0064, 0.0423, 0.3532], ["O", 0.3004, 0.8, 0.6802], ["Si", 0.8483, 0.6291, 0.3362], ["Sm", 0.4256, 0.9379, 0.7711], ["O", 0.4942, 0.0503, 0.3431], ["Si", 0.7527, 0.8482, 0.2267], ["O", 0.0889, 0.0113, 0.9714], ["O", 0.1366, 0.317, 0.304], ["O", 0.3278, 0.5968, 0.423], ["O", 0.3323, 0.1005, 0.7137], ["O", 0.9229, 0.3423, 0.4589], ["O", 0.8755, 0.5487, 0.676], ["O", 0.1742, 0.3431, 0.5318], ["Sm", 0.7522, 0.7019, 0.9898], ["O", 0.6394, 0.6645, 0.5386], ["O", 0.7227, 0.8856, 0.9126], ["O", 0.0876, 0.1928, 0.6705], ["Sm", 0.1616, 0.6637, 0.7646], ["Sm", 0.1327, 0.4051, 0.9168], ["Si", 0.6025, 0.6241, 0.4107], ["O", 0.015, 0.774, 0.7055], ["O", 0.6372, 0.0963, 0.1796], ["O", 0.5249, 0.5078, 0.4165], ["Sm", 0.4242, 0.8637, 0.3233], ["O", 0.0796, 0.2133, 0.9021], ["O", 0.4195, 0.4506, 0.0061], ["O", 0.5297, 0.7134, 0.3358], ["Sm", 0.4938, 0.7038, 0.1259]]}, "structure_after_r2scan": {"lattice_angstrom": [[12.543, -0.05, -0.129], [-0.05, 11.508, -0.272], [-0.129, -0.272, 11.639]], "sites_fractional": [["Sm", 0.4041, 0.1226, 0.4988], ["O", 0.564, 0.803, 0.7633], ["O", 0.4686, 0.5101, 0.814], ["Sm", 0.587, 0.4098, 0.9409], ["Si", 0.0157, 0.9005, 0.6337], ["Sm", 0.8403, 0.7205, 0.6184], ["O", 0.9008, 0.5372, 0.2502], ["Si", 0.2042, 0.6226, 0.4868], ["Si", 0.2138, 0.9413, 0.0035], ["O", 0.9459, 0.8718, 0.517], ["Si", 0.6886, 0.836, 0.7905], ["O", 0.4008, 0.5083, 0.2329], ["O", 0.3469, 0.3683, 0.3856], ["Si", 0.8151, 0.4629, 0.7864], ["Si", 0.398, 0.496, 0.3735], ["Si", 0.0316, 0.1344, 0.9883], ["O", 0.8496, 0.3313, 0.7905], ["O", 0.3194, 0.759, 0.2379], ["Si", 0.3858, 0.5654, 0.9071], ["O", 0.1141, 0.5492, 0.4157], ["O", 0.1899, 0.7607, 0.463], ["O", 0.7463, 0.8896, 0.682], ["O", 0.8491, 0.5324, 0.9102], ["Sm", 0.1446, 0.1116, 0.2505], ["O", 0.1433, 0.9309, 0.6074], ["O", 0.9069, 0.1058, 0.9748], ["Si", 0.1787, 0.3144, 0.6614], ["O", 0.2528, 0.1745, 0.4051], ["O", 0.4756, 0.897, 0.1721], ["O", 0.7359, 0.7026, 0.7901], ["O", 0.4832, 0.0429, 0.9317], ["O", 0.6607, 0.9259, 0.3383], ["O", 0.5941, 0.0818, 0.756], ["O", 0.7069, 0.5543, 0.341], ["Sm", 0.9512, 0.2098, 0.6956], ["Sm", 0.4487, 0.0815, 0.1222], ["O", 0.0139, 0.4754, 0.0384], ["O", 0.2632, 0.5519, 0.8657], ["O", 0.6833, 0.4676, 0.7856], ["O", 0.6193, 0.5765, 0.0275], ["Si", 0.2436, 0.8641, 0.5449], ["O", 0.6868, 0.1413, 0.4109], ["O", 0.3067, 0.949, 0.4659], ["O", 0.273, 0.0346, 0.0918], ["Sm", 0.5834, 0.6055, 0.7073], ["Sm", 0.6774, 0.0402, 0.5905], ["O", 0.1783, 0.6054, 0.6209], ["O", 0.4132, 0.6967, 0.9483], ["Sm", 0.1691, 0.061, 0.7776], ["O", 0.8112, 0.7511, 0.3194], ["Si", 0.6238, 0.0643, 0.313], ["O", 0.8401, 0.1131, 0.5739], ["O", 0.2309, 0.4288, 0.1023], ["Si", 0.2293, 0.3127, 0.4088], ["O", 0.9262, 0.6963, 0.038], ["O", 0.2795, 0.3159, 0.7577], ["Sm", 0.0094, 0.4867, 0.564], ["O", 0.8273, 0.9316, 0.1987], ["O", 0.2611, 0.9142, 0.8734], ["O", 0.0662, 0.1986, 0.1069], ["O", 0.4461, 0.2761, 0.6171], ["O", 0.6686, 0.7821, 0.1484], ["O", 0.9963, 0.0113, 0.7205], ["Si", 0.965, 0.5825, 0.9685], ["O", 0.4064, 0.2859, 0.1302], ["O", 0.1961, 0.8146, 0.0554], ["O", 0.0865, 0.3902, 0.7222], ["O", 0.8865, 0.6089, 0.4658], ["O", 0.054, 0.5954, 0.8708], ["Si", 0.3911, 0.2437, 0.7322], ["Sm", 0.0774, 0.4984, 0.2242], ["Sm", 0.7578, 0.0446, 0.0378], ["Sm", 0.9855, 0.8669, 0.3201], ["O", 0.4722, 0.2531, 0.8454], ["O", 0.6431, 0.2013, 0.9607], ["Si", 0.1993, 0.789, 0.1971], ["Sm", 0.8728, 0.1815, 0.4109], ["O", 0.1083, 0.6941, 0.2219], ["Si", 0.5546, 0.1419, 0.8745], ["O", 0.5063, 0.9708, 0.555], ["Si", 0.3573, 0.4132, 0.1253], ["O", 0.1498, 0.9108, 0.2544], ["O", 0.9934, 0.0604, 0.3359], ["O", 0.3108, 0.8156, 0.6531], ["Si", 0.8293, 0.6054, 0.3397], ["Sm", 0.4351, 0.9332, 0.7497], ["O", 0.4944, 0.0729, 0.3324], ["Si", 0.7374, 0.8464, 0.249], ["O", 0.1002, 0.0081, 0.9677], ["O", 0.1367, 0.3276, 0.315], ["O", 0.3254, 0.5904, 0.4442], ["O", 0.3485, 0.1074, 0.7136], ["O", 0.9517, 0.3116, 0.5239], ["O", 0.8657, 0.5351, 0.6834], ["O", 0.2035, 0.3674, 0.5385], ["Sm", 0.7536, 0.6966, 0.996], ["O", 0.6523, 0.6556, 0.5378], ["O", 0.7148, 0.8904, 0.9182], ["O", 0.1357, 0.1847, 0.6394], ["Sm", 0.1759, 0.7091, 0.7892], ["Sm", 0.1414, 0.4132, 0.9201], ["Si", 0.6066, 0.6081, 0.412], ["O", 0.0115, 0.7793, 0.7017], ["O", 0.6432, 0.0954, 0.1822], ["O", 0.5176, 0.5041, 0.4311], ["Sm", 0.4458, 0.8665, 0.357], ["O", 0.0774, 0.2074, 0.8797], ["O", 0.4143, 0.4771, 0.0148], ["O", 0.5423, 0.7015, 0.3386], ["Sm", 0.4895, 0.7037, 0.1276]]}, "run_times": ["r²SCAN and HSE06 on the channel's crystal in our DFT code (4 atoms): 11 s on 16 vCPUs (Intel Xeon).", "melt, quench and vibrations of the glass with PET-MAD, 6 runs (110 atoms): 1,749 to 2,078 s each on 4 vCPUs (AMD EPYC).", "r²SCAN relaxation of the glass in our DFT code, 6 runs (110 atoms): 252 to 716 s each on 16 vCPUs (Intel Xeon).", "levels of the glass in our DFT code, once with HSE06 and twice with dielectric-dependent PBE0, 6 runs (110 atoms): 326 to 575 s each on 16 vCPUs (Intel Xeon).", "melt and quench of the insulator on the channel with PET-MAD, 10 runs (287 atoms): 1,503 to 2,145 s each on 16 vCPUs (AMD EPYC).", "r²SCAN relaxation of the stack in our DFT code, 10 runs (377 atoms): 416 to 1,631 s each on 16 vCPUs (Intel Xeon)."]}